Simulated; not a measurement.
{"material": "amorphous In₂O₃ on monolayer WSe₂", "family": "amorphous insulators on monolayer channels", "design": {"channel": "WSe2", "host": "In", "guest": null, "share": 0.2, "nitrogen": 0}, "what": "one periodic stack of amorphous In₂O₃ and monolayer WSe₂, with two interfaces", "formula": "In56W12H8O88Se24", "method": "A stack is periodic, with one perfect trigonal prismatic sheet of 12 formula units between the two faces of a film of the insulator. The film was melted and quenched alone by the learned potential PET-MAD, with every mass set to 25 u, and four hydrogens on each face, which extra anions balance (two H₂O in an oxide). Restraints kept it within 21 Å, the anions apart, and each hydrogen on an anion near its face. That potential, with D3's dispersion, laid the sheet on the film and set the stack's height. Then r²SCAN+rVV10 relaxed its atoms for up to about eight steps at Γ, and r²SCAN at one other k-point lined up the sheet and the film's middle by the potentials at their atoms. The insulator's edges are medians over 6 cells of the glass alone, which PET-MAD quenched and r²SCAN relaxed. They are from PBE0 with 1/ε∞ of exact exchange, in one snapshot of PET-MAD's zero-point and 300 K vibrations. The sheet is cut from the 2H crystal, as r²SCAN+rVV10 relaxes that. Its edges are the free sheet's in HSE06, each moved as spin–orbit coupling moves r²SCAN's. The code is our DFT code, but for the crystal, the spin–orbit shifts and the glass's ε∞, which are VASP's.", "check_against_measurements": {"summary": "This method failed its check, against 20 barriers for holes by photoemission on MoS₂ and WS₂ of one or more layers. A change of insulator was 1.31 eV off (root mean square), where 0.5 was allowed and predicting no change gives 1.28. The values were 1.0 eV off, and the worst, one each of TiO₂ and ZnO, 2.5 eV. Three changes of channel on silica were 0.95 eV off, against 0.57. Six conduction edges by internal photoemission were from 0.4 eV too low to 1.4 eV too high. These figures are from before hydrogen was tethered to the anions in the melt. The channel's gap, which the barrier for electrons subtracts, is unchecked, as are the density, the permittivity and the bonds.", "properties": {}}, "caveats": ["The barriers rest on the dipoles of the film's faces, which the potential and the assumed amount of hydrogen set, and the standard errors leave that out. The potential feels no long-range field, and nothing keeps a film unpolarised. So a stack's barriers are for the film's middle, between faces whose own can differ by 2 eV. An insulator that is grown on a sheet may meet it quite differently, and its screening of the sheet's gap isn't included.", "A stack has a gap if r²SCAN gives it over 0.3 eV at its one k-point. The others are averaged in, and the mean is unsound if they are the majority.", "By our own rule, a cell is partly crystallised if its cations' strongest Bragg peak is over half a perfect crystal's. Glassy ones have 0.15 to 0.4 of it, and some lie between.", "The hybrid's gaps of these glasses can miss those of real films by about 2 eV either way. Silica's is 9.9 eV against a measured 8.9 (Afanas'ev and Stesmans, 2000).", "The quick quench leaves defects in some films, such as molecules of water, or silicon with under four anions."], "this_stack": {"electron_barrier_ev": -1.811, "hole_barrier_ev": 2.401, "r2scan_gap_at_one_k_point_ev": 0.928}, "mean_of_all_stacks": {"electron_barrier_ev": -1.745, "hole_barrier_ev": 2.335, "percent_with_a_gap": 100.0}, "partly_crystallised": false, "strongest_bragg_peak_of_the_cations": 0.243, "closest_pair_across_without_hydrogen": {"atoms": "Se–O", "angstrom": 2.86}, "hydrogens_on_no_anion": 0, "oxygens_with_two_or_more_hydrogens": 0, "quench_ps": 15.9, "structure_from_learned_potential": {"lattice_angstrom": [[11.424, 0.0, 0.0], [-5.712, 9.894, 0.0], [0.0, 0.0, 26.035]], "sites_fractional": [["W", 0.1899, 0.6684, 0.0591], ["Se", 0.8564, 0.3342, 0.9959], ["Se", 0.8564, 0.3352, 0.1239], ["W", 0.3564, 0.0015, 0.0594], ["Se", 0.0229, 0.6672, 0.9952], ["Se", 0.0238, 0.6681, 0.1234], ["W", 0.1891, 0.1664, 0.0593], ["Se", 0.8583, 0.8355, 0.9951], ["Se", 0.8572, 0.833, 0.1234], ["W", 0.3567, 0.5011, 0.059], ["Se", 0.0237, 0.1678, 0.9959], ["Se", 0.0244, 0.1684, 0.1241], ["W", 0.5224, 0.834, 0.059], ["Se", 0.1893, 0.5005, 0.9955], ["Se", 0.1912, 0.5023, 0.123], ["W", 0.5237, 0.3352, 0.0602], ["Se", 0.1901, 0.001, 0.995], ["Se", 0.19, 0.0006, 0.1233], ["W", 0.6914, 0.6679, 0.0586], ["Se", 0.3568, 0.3337, 0.9957], ["Se", 0.3549, 0.334, 0.1228], ["W", 0.8599, 0.0013, 0.0602], ["Se", 0.5234, 0.6677, 0.9948], ["Se", 0.5246, 0.6682, 0.1214], ["W", 0.6905, 0.1692, 0.06], ["Se", 0.3567, 0.8354, 0.995], ["Se", 0.357, 0.8352, 0.1229], ["W", 0.8564, 0.5014, 0.0596], ["Se", 0.5233, 0.1697, 0.9967], ["Se", 0.5234, 0.1677, 0.1235], ["W", 0.0238, 0.8342, 0.0592], ["Se", 0.6897, 0.5001, 0.9953], ["Se", 0.69, 0.5026, 0.1236], ["W", 0.0231, 0.3343, 0.0598], ["Se", 0.6935, 0.0009, 0.9979], ["Se", 0.6896, 0.0004, 0.123], ["In", 0.0728, 0.2129, 0.456], ["O", 0.277, 0.7098, 0.5453], ["O", 0.425, 0.7206, 0.2187], ["O", 0.2088, 0.7965, 0.2604], ["In", 0.3426, 0.2372, 0.6859], ["O", 0.4141, 0.649, 0.4551], ["In", 0.4309, 0.3318, 0.2428], ["In", 0.4511, 0.0832, 0.5901], ["In", 0.7418, 0.4797, 0.2879], ["O", 0.7641, 0.5291, 0.3707], ["In", 0.7363, 0.1647, 0.8418], ["In", 0.7853, 0.958, 0.4297], ["In", 0.8096, 0.4345, 0.7678], ["In", 0.6731, 0.3347, 0.659], ["In", 0.8692, 0.804, 0.7626], ["O", 0.5561, 0.7864, 0.3103], ["O", 0.3418, 0.953, 0.6558], ["O", 0.5869, 0.9188, 0.736], ["O", 0.7409, 0.6634, 0.2837], ["In", 0.9218, 0.6625, 0.5819], ["O", 0.8864, 0.9432, 0.3558], ["In", 0.2197, 0.8411, 0.5009], ["O", 0.7012, 0.3373, 0.8403], ["O", 0.0121, 0.7802, 0.5167], ["O", 0.6123, 0.1353, 0.6816], ["In", 0.7926, 0.725, 0.3584], ["O", 0.5026, 0.3935, 0.5277], ["In", 0.446, 0.9903, 0.7268], ["In", 0.908, 0.5712, 0.4352], ["O", 0.1772, 0.2073, 0.8759], ["O", 0.2341, 0.9998, 0.4519], ["In", 0.5418, 0.5127, 0.5952], ["O", 0.4774, 0.4025, 0.8229], ["O", 0.193, 0.8082, 0.8555], ["O", 0.5123, 0.3695, 0.3194], ["O", 0.1128, 0.6436, 0.4617], ["In", 0.4103, 0.8425, 0.2762], ["In", 0.3514, 0.9592, 0.389], ["O", 0.0912, 0.2196, 0.7757], ["O", 0.4582, 0.3816, 0.4261], ["O", 0.2435, 0.9805, 0.5645], ["O", 0.4263, 0.7861, 0.8533], ["O", 0.5914, 0.0757, 0.9033], ["O", 0.7319, 0.9619, 0.6377], ["In", 0.2371, 0.9926, 0.2688], ["O", 0.6025, 0.3476, 0.7362], ["In", 0.5908, 0.8427, 0.809], ["In", 0.1794, 0.9333, 0.7946], ["In", 0.9586, 0.3807, 0.6291], ["O", 0.7645, 0.8951, 0.2379], ["O", 0.0155, 0.5064, 0.3742], ["In", 0.6264, 0.7916, 0.6858], ["O", 0.1586, 0.1152, 0.6469], ["O", 0.1034, 0.7116, 0.6327], ["O", 0.965, 0.9899, 0.4648], ["In", 0.711, 0.3795, 0.5315], ["O", 0.6385, 0.353, 0.2279], ["In", 0.0719, 0.962, 0.4036], ["In", 0.4913, 0.7383, 0.3848], ["O", 0.5772, 0.5923, 0.6726], ["O", 0.3845, 0.1356, 0.2247], ["O", 0.5665, 0.6695, 0.5434], ["O", 0.267, 0.8056, 0.753], ["In", 0.8705, 0.2974, 0.3708], ["In", 0.942, 0.0282, 0.6498], ["O", 0.7696, 0.9983, 0.8364], ["O", 0.4287, 0.0189, 0.3132], ["In", 0.1126, 0.5198, 0.5241], ["In", 0.5765, 0.1688, 0.264], ["O", 0.2327, 0.4995, 0.7996], ["In", 0.4835, 0.7928, 0.5146], ["O", 0.637, 0.7197, 0.7684], ["In", 0.6062, 0.3386, 0.3864], ["In", 0.7322, 0.0597, 0.5725], ["O", 0.3407, 0.3897, 0.6258], ["O", 0.5065, 0.9333, 0.5777], ["O", 0.022, 0.5426, 0.7803], ["In", 0.0972, 0.7078, 0.3312], ["O", 0.3233, 0.0857, 0.8515], ["O", 0.1537, 0.1837, 0.3866], ["In", 0.5683, 0.5638, 0.4749], ["O", 0.4822, 0.1521, 0.4169], ["O", 0.9489, 0.2195, 0.6758], ["In", 0.1728, 0.2625, 0.5825], ["O", 0.6294, 0.969, 0.3877], ["In", 0.5948, 0.6913, 0.2466], ["In", 0.3866, 0.2111, 0.481], ["O", 1.0, 0.9258, 0.8199], ["In", 0.9837, 0.0953, 0.837], ["O", 0.8744, 0.4565, 0.685], ["In", 0.046, 0.3672, 0.7544], ["O", 0.144, 0.4124, 0.4673], ["In", 0.5771, 0.5179, 0.7533], ["O", 0.3579, 0.3943, 0.7321], ["O", 0.0548, 0.0023, 0.2544], ["In", 0.2778, 0.3496, 0.8136], ["O", 0.5445, 0.1794, 0.5192], ["O", 0.6845, 0.9814, 0.4975], ["O", 0.3333, 0.535, 0.3593], ["O", 0.9552, 0.8583, 0.6108], ["O", 0.9535, 0.5808, 0.276], ["O", 0.4178, 0.7124, 0.6647], ["O", 0.7551, 0.3195, 0.4391], ["O", 0.3323, 0.1013, 0.7443], ["In", 0.3209, 0.7791, 0.6193], ["O", 0.7582, 0.2502, 0.5904], ["O", 0.9347, 0.4923, 0.5572], ["O", 0.8983, 0.1814, 0.3106], ["O", 0.2954, 0.7568, 0.3634], ["O", 0.2469, 0.2656, 0.2875], ["O", 0.964, 0.0987, 0.5708], ["O", 0.9791, 0.7499, 0.3899], ["O", 0.9409, 0.2516, 0.8698], ["O", 0.7119, 0.288, 0.3261], ["O", 0.5351, 0.0705, 0.8032], ["O", 0.0527, 0.8332, 0.7233], ["In", 0.051, 0.1357, 0.3111], ["O", 0.1243, 0.4127, 0.5861], ["In", 0.6135, 0.0985, 0.4555], ["O", 0.7876, 0.6014, 0.7707], ["O", 0.8309, 0.2538, 0.7696], ["In", 0.3426, 0.3606, 0.3576], ["In", 0.4836, 0.2275, 0.8043], ["In", 0.7603, 0.0991, 0.7101], ["In", 0.0431, 0.9707, 0.5369], ["In", 0.3978, 0.9544, 0.869], ["In", 0.2077, 0.5627, 0.4105], ["O", 0.1992, 0.1883, 0.5127], ["O", 0.6708, 0.7346, 0.4175], ["In", 0.079, 0.6563, 0.7113], ["In", 0.3207, 0.5121, 0.6802], ["O", 0.1803, 0.9394, 0.3443], ["O", 0.4144, 0.9055, 0.4632], ["In", 0.7245, 0.9902, 0.3075], ["O", 0.1334, 0.499, 0.6903], ["O", 0.7553, 0.5481, 0.485], ["O", 0.6069, 0.0104, 0.2483], ["O", 0.8407, 0.9364, 0.7178], ["In", 0.2273, 0.6698, 0.817], ["O", 0.4788, 0.2551, 0.6288], ["O", 0.889, 0.1731, 0.4255], ["O", 0.7235, 0.5005, 0.6007], ["In", 0.144, 0.9182, 0.6473], ["O", 0.4788, 0.5111, 0.2117], ["H", 0.7402, 0.9448, 0.2142], ["H", 0.9651, 0.9264, 0.248], ["H", 0.3541, 0.6272, 0.2177], ["H", 0.9898, 0.6256, 0.2436], ["H", 0.962, 0.2706, 0.9057], ["H", 0.225, 0.1553, 0.8763], ["H", 0.6167, 0.0226, 0.9246], ["H", 0.7107, 0.3964, 0.8684]]}, "structure_after_r2scan": {"lattice_angstrom": [[11.424, 0.0, 0.0], [-5.712, 9.894, 0.0], [0.0, 0.0, 26.035]], "sites_fractional": [["W", 0.2144, 0.6878, 0.0579], ["Se", 0.8807, 0.3542, 0.9943], ["Se", 0.8811, 0.3548, 0.1229], ["W", 0.3815, 0.0224, 0.0577], ["Se", 0.0475, 0.6865, 0.9936], ["Se", 0.0485, 0.6879, 0.1223], ["W", 0.2142, 0.1867, 0.0576], ["Se", 0.8827, 0.8552, 0.9934], ["Se", 0.8824, 0.8528, 0.1224], ["W", 0.3816, 0.5207, 0.0578], ["Se", 0.0477, 0.1875, 0.9942], ["Se", 0.0493, 0.1881, 0.1228], ["W", 0.5476, 0.854, 0.0578], ["Se", 0.2142, 0.5205, 0.9938], ["Se", 0.2154, 0.5215, 0.1221], ["W", 0.5481, 0.3551, 0.0589], ["Se", 0.2144, 0.0209, 0.9931], ["Se", 0.2143, 0.0202, 0.1219], ["W", 0.7159, 0.6881, 0.0574], ["Se", 0.3817, 0.3538, 0.9937], ["Se", 0.3793, 0.3531, 0.1217], ["W", 0.8838, 0.0205, 0.0589], ["Se", 0.548, 0.6875, 0.9933], ["Se", 0.5495, 0.688, 0.1208], ["W", 0.7144, 0.1886, 0.0587], ["Se", 0.3805, 0.855, 0.9936], ["Se", 0.3815, 0.8561, 0.1217], ["W", 0.8812, 0.5213, 0.0584], ["Se", 0.5489, 0.1912, 0.9946], ["Se", 0.5474, 0.1873, 0.1227], ["W", 0.0483, 0.8538, 0.0575], ["Se", 0.7145, 0.5202, 0.9939], ["Se", 0.7147, 0.5224, 0.1227], ["W", 0.0477, 0.3542, 0.0584], ["Se", 0.7188, 0.0219, 0.9961], ["Se", 0.7146, 0.0202, 0.1222], ["In", 0.0671, 0.2098, 0.4564], ["O", 0.271, 0.7047, 0.5459], ["O", 0.4262, 0.7238, 0.2172], ["O", 0.2064, 0.7947, 0.2612], ["In", 0.335, 0.2301, 0.6867], ["O", 0.4096, 0.6455, 0.4555], ["In", 0.429, 0.3311, 0.2422], ["In", 0.4438, 0.078, 0.5908], ["In", 0.7378, 0.4793, 0.2888], ["O", 0.7593, 0.5281, 0.3725], ["In", 0.729, 0.157, 0.8425], ["In", 0.7796, 0.9549, 0.4304], ["In", 0.801, 0.4269, 0.7685], ["In", 0.666, 0.3285, 0.6589], ["In", 0.8613, 0.7969, 0.7626], ["O", 0.5526, 0.7854, 0.3104], ["O", 0.3341, 0.947, 0.6563], ["O", 0.5776, 0.9103, 0.7355], ["O", 0.7362, 0.6622, 0.2847], ["In", 0.913, 0.6563, 0.581], ["O", 0.8802, 0.9419, 0.3568], ["In", 0.215, 0.8375, 0.501], ["O", 0.6925, 0.3289, 0.8414], ["O", 0.007, 0.7758, 0.5164], ["O", 0.6044, 0.1286, 0.6815], ["In", 0.7882, 0.7238, 0.359], ["O", 0.4939, 0.3889, 0.5277], ["In", 0.438, 0.9832, 0.7273], ["In", 0.9037, 0.5726, 0.4364], ["O", 0.1717, 0.1997, 0.8754], ["O", 0.2289, 0.9973, 0.4527], ["In", 0.5346, 0.5057, 0.5955], ["O", 0.4698, 0.3948, 0.8225], ["O", 0.1846, 0.7994, 0.8555], ["O", 0.5093, 0.3683, 0.3199], ["O", 0.1075, 0.6403, 0.4625], ["In", 0.4088, 0.842, 0.2747], ["In", 0.3488, 0.9571, 0.3889], ["O", 0.0828, 0.212, 0.7762], ["O", 0.4526, 0.3785, 0.4263], ["O", 0.2362, 0.9752, 0.5652], ["O", 0.4174, 0.7769, 0.8524], ["O", 0.5849, 0.0607, 0.9037], ["O", 0.7236, 0.9538, 0.6377], ["In", 0.2339, 0.9908, 0.2685], ["O", 0.5946, 0.3394, 0.7365], ["In", 0.583, 0.8356, 0.8089], ["In", 0.1721, 0.9257, 0.7954], ["In", 0.9509, 0.3744, 0.6295], ["O", 0.7651, 0.8962, 0.2389], ["O", 0.0099, 0.5037, 0.3754], ["In", 0.6189, 0.7832, 0.6859], ["O", 0.1512, 0.1083, 0.6476], ["O", 0.0957, 0.7047, 0.6325], ["O", 0.9598, 0.9867, 0.4648], ["In", 0.7063, 0.3746, 0.53], ["O", 0.637, 0.3529, 0.2288], ["In", 0.0685, 0.9616, 0.4032], ["In", 0.4862, 0.7364, 0.3848], ["O", 0.5756, 0.5853, 0.6727], ["O", 0.3837, 0.1348, 0.2255], ["O", 0.5589, 0.6643, 0.5444], ["O", 0.2584, 0.7964, 0.7527], ["In", 0.8658, 0.2954, 0.3721], ["In", 0.934, 0.0209, 0.6495], ["O", 0.7634, 0.9916, 0.8345], ["O", 0.4267, 0.0157, 0.3135], ["In", 0.107, 0.5155, 0.5246], ["In", 0.5742, 0.1682, 0.2643], ["O", 0.2248, 0.4917, 0.7986], ["In", 0.4771, 0.7879, 0.5153], ["O", 0.6282, 0.7117, 0.768], ["In", 0.6016, 0.3366, 0.3872], ["In", 0.7239, 0.0537, 0.5734], ["O", 0.3332, 0.3842, 0.6263], ["O", 0.4993, 0.928, 0.5786], ["O", 0.0134, 0.5347, 0.7807], ["In", 0.0941, 0.7069, 0.3317], ["O", 0.3165, 0.0764, 0.8524], ["O", 0.1489, 0.1824, 0.387], ["In", 0.5607, 0.5604, 0.4751], ["O", 0.4777, 0.1494, 0.4175], ["O", 0.9406, 0.2122, 0.6761], ["In", 0.1665, 0.2568, 0.583], ["O", 0.6232, 0.9672, 0.3889], ["In", 0.5943, 0.6937, 0.2455], ["In", 0.3803, 0.2076, 0.4811], ["O", 0.993, 0.9189, 0.8193], ["In", 0.977, 0.0875, 0.838], ["O", 0.8669, 0.4516, 0.6852], ["In", 0.0368, 0.3589, 0.7549], ["O", 0.1403, 0.4094, 0.468], ["In", 0.57, 0.5104, 0.7534], ["O", 0.3506, 0.3881, 0.7323], ["O", 0.0509, 0.998, 0.2562], ["In", 0.2702, 0.3422, 0.8136], ["O", 0.5371, 0.1739, 0.5202], ["O", 0.6782, 0.9765, 0.4984], ["O", 0.3285, 0.5321, 0.3601], ["O", 0.9477, 0.8518, 0.6105], ["O", 0.9494, 0.5799, 0.2773], ["O", 0.4117, 0.7028, 0.6635], ["O", 0.7479, 0.3177, 0.4429], ["O", 0.3244, 0.0941, 0.7451], ["In", 0.3142, 0.7734, 0.6201], ["O", 0.7518, 0.2448, 0.5913], ["O", 0.9277, 0.487, 0.5565], ["O", 0.8956, 0.1809, 0.3121], ["O", 0.2897, 0.7531, 0.3653], ["O", 0.2437, 0.2628, 0.2874], ["O", 0.9583, 0.0936, 0.571], ["O", 0.976, 0.7494, 0.39], ["O", 0.934, 0.2442, 0.869], ["O", 0.7082, 0.2862, 0.3278], ["O", 0.5271, 0.0617, 0.8037], ["O", 0.044, 0.8255, 0.7232], ["In", 0.0476, 0.1345, 0.3107], ["O", 0.1155, 0.4053, 0.5862], ["In", 0.6075, 0.0945, 0.4564], ["O", 0.7802, 0.5945, 0.7714], ["O", 0.8215, 0.2463, 0.7697], ["In", 0.3387, 0.3585, 0.3572], ["In", 0.4758, 0.219, 0.8054], ["In", 0.7516, 0.0912, 0.7106], ["In", 0.038, 0.9664, 0.5365], ["In", 0.3897, 0.9444, 0.8709], ["In", 0.2022, 0.5598, 0.411], ["O", 0.1932, 0.1841, 0.5131], ["O", 0.6652, 0.732, 0.4182], ["In", 0.0692, 0.6485, 0.7115], ["In", 0.31, 0.5039, 0.6809], ["O", 0.1791, 0.9403, 0.3447], ["O", 0.4091, 0.9019, 0.4643], ["In", 0.7217, 0.9894, 0.308], ["O", 0.1238, 0.4914, 0.6903], ["O", 0.7499, 0.5487, 0.4865], ["O", 0.6062, 0.0111, 0.2488], ["O", 0.8332, 0.929, 0.7175], ["In", 0.219, 0.6612, 0.8173], ["O", 0.471, 0.2499, 0.6293], ["O", 0.8817, 0.171, 0.4274], ["O", 0.7159, 0.4925, 0.6003], ["In", 0.1356, 0.9105, 0.6476], ["O", 0.4751, 0.5114, 0.2133], ["H", 0.7462, 0.9476, 0.2139], ["H", 0.9614, 0.9244, 0.2474], ["H", 0.3558, 0.63, 0.2148], ["H", 0.9862, 0.6203, 0.2443], ["H", 0.9603, 0.2731, 0.9039], ["H", 0.2198, 0.1477, 0.8764], ["H", 0.611, 0.0047, 0.9228], ["H", 0.7026, 0.3872, 0.8699]]}, "definitions": "The barrier for holes is the channel's valence edge less the insulator's, and that for electrons is the insulator's conduction edge less the channel's. By our own rule, the glass's valence edge passes over one filled level for every 20 anions, which in oxides usually puts it 0.2 to 0.7 eV under the highest, and with nitrogen can put it further. Its conduction edge passes over up to as many empty levels that are spread over fewer than ten atoms.", "run_times": ["r²SCAN and HSE06 on the channel in our DFT code, 2 runs (3 to 12 atoms): 24 to 45 s each on 16 vCPUs (AMD EPYC, Intel Xeon).", "melt, quench and vibrations of the glass with PET-MAD, 6 runs (115 atoms): 1,498 to 3,510 s each on 4 vCPUs (AMD EPYC, Intel Xeon).", "r²SCAN relaxation of the glass in our DFT code, 6 runs (115 atoms): 99 to 531 s each on 16 vCPUs (AMD EPYC, Intel Xeon).", "levels of the glass in our DFT code, once with HSE06 and twice with dielectric-dependent PBE0, 6 runs (115 atoms): 359 to 813 s each on 16 vCPUs (AMD EPYC, Intel Xeon).", "melt and quench of the film with PET-MAD, 16 runs (152 atoms): 2,346 to 2,869 s each on 4 vCPUs (AMD EPYC).", "relaxation of the sheet on the film with PET-MAD and D3, 16 runs (188 atoms): 472 to 1,259 s each on 4 vCPUs (AMD EPYC).", "r²SCAN+rVV10 relaxation of the stack in our DFT code, 16 runs (188 atoms): 84 to 374 s each on 16 vCPUs (AMD EPYC, Intel Xeon)."]}